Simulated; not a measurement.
{"formula": "CoRhPt6", "space_group": "P4/mmm", "property": "orbital make-up of the electronic states", "method": {"name": "r²SCAN, with Löwdin's projections of the states", "program": "our DFT code", "known_error": "In our tests on 61 crystals, our DFT code and VASP agreed within 0.05 eV on a centre and 1 point on a share nine times in ten, but another choice of orbitals often changes a share by 10 to 60% of itself, and typically moves a centre by 0.1 eV, or by 0.3 for an early metal's d and 0.7 for a metal's p."}, "notes": ["Our DFT code projects the states on free atoms' orbitals, made orthogonal by Löwdin's method, and our own script averages over energy, so counts and shares are approximate.", "A shell's centre is the mean energy of the middle 80% of its filled states, over all its element's atoms, and its marks are the means around their 10% and 90% points. Its count includes its share of the bonds, so a formally empty shell has one too.", "Energies are from the Fermi level, and states are counted down to −12 eV. A shell may have gaps between its marks, so its centre is a mean and needn't be a level. Weight in a distant band can pull a mark far out, and the centre too.", "Densities of states are of both spins, and are converged to about 5%, except beside narrow peaks and in dips. Those at the Fermi level are averaged over about 0.1 eV, so beside a steep edge they take in its tail.", "The rest of the states lies in shells that aren't named, such as most elements' outer s, or in no orbital, as between the atoms. Most metals' empty p shells aren't projected on, so their neighbours' counts and shares take in part of that weight.", "These states are calculated without spin–orbit coupling, which would split Pt 5d.", "The remaining notes are on the crystal's structure and ground state.", "r²SCAN puts the magnetic metals Cr, Fe and Co too low in energy beside many of their compounds, so one that has been made can seem unstable, most of all where that element is among its competing phases.", "The magnetic orders were compared without spin–orbit coupling, which is strong on Rh, and can change which is lowest.", "r²SCAN can give a metal moments that are too large, or that the real one lacks, and can choose the wrong order."], "values": {"filled_shells": {"Co 3d": {"electrons_per_atom": 7.5, "centre_eV": -2.86, "lower_mark_eV": -5.2, "upper_mark_eV": -0.6}, "Rh 4d": {"electrons_per_atom": 8.2, "centre_eV": -2.62, "lower_mark_eV": -5.7, "upper_mark_eV": -0.4}, "Pt 5d": {"electrons_per_atom": 8.9, "centre_eV": -3.65, "lower_mark_eV": -6.2, "upper_mark_eV": -0.9}}, "states_at_the_fermi_level_per_eV_per_atom": 1.02, "mean_states_per_eV_per_atom_in_ranges_from_the_fermi_level": {"−1.5 to 0 eV": 1.17, "−0.3 to 0 eV": 1.1, "0 to 0.3 eV": 1.09, "0 to 1.5 eV": 0.73}, "shares_at_the_fermi_level_percent": {"Pt 5d": 57, "Co 3d": 21, "Rh 4d": 16, "the rest": 6}, "states_at_the_fermi_level_per_eV_per_atom_of_its_element": {"Co 3d": 1.68, "Rh 4d": 1.32, "Pt 5d": 0.78}}, "structure": {"cell": {"a": 3.894, "c": 7.78}, "sites": [["Co", "1a", 0, 0, 0], ["Rh", "1b", 0, 0, 0.5], ["Pt", "1c", 0.5, 0.5, 0], ["Pt", "1d", 0.5, 0.5, 0.5], ["Pt", "4i", 0, 0.5, 0.2456]], "relaxed_in": "r²SCAN", "starting_structure": "a calculated one from the Alexandria database"}, "ground_state": {"method": "r²SCAN", "program": "our DFT code", "energy_above_hull_meV_per_atom": 12, "magnetic_order": "ferromagnetic"}, "notes_on_the_results": {"notes": ["Within 1.5 eV of the Fermi level the density of states, per eV and atom and averaged over about 0.1 eV, is highest (1.36) at the lower end of that range. Within 1.5 eV of the Fermi level it is lowest (0.30) at the upper end of that range."]}, "run_times": {"this_property": ["Our DFT code, r²SCAN single point with density of states (8 atoms, 405 k-points, 2,601-point k-mesh for the density of states, spin-polarised): 32 s on 16 vCPUs (AMD EPYC)."]}}